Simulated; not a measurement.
{"formula": "CrF4", "space_group": "P4_2/mnm", "property": "electronic permittivity and Born charges", "method": {"name": "HSE06 perturbation theory, with the ions held, on the structure from r²SCAN+U+rVV10 (U = 1 eV on Cr), in its magnetic order and averaged over that order's domains", "program": "dft", "known_error": "In our tests of HSE06 on 15 magnetic insulators, beside four in which it gave no value or didn't finish, the electronic permittivity was typically 6% from the measured one, and no crystal's mean error was much over 10%, except in two compounds of Eu, whose values were 20 and 51% too high, but no tested crystal was made of layers or chains."}, "notes": ["The indices and the reflectance, at normal incidence, hold well below the gap and above the vibrations, and the polarisability is by Clausius and Mossotti's relation. A single permittivity is a mean over directions, and the single index and the reflectance follow from the mean electronic permittivity. The principal indices are listed lowest first, and the birefringence is their spread.", "Tensors have x along a and y in the plane of a and b, and a Born tensor is that of the atom at its site's listed position, with a row for each direction of the field. An element's sites are numbered in the structure's order.", "The structure's stability wasn't tested in HSE06.", "The remaining notes are on the crystal's structure and ground state.", "A real form can lie above another if it is made at high pressure or temperature. DFT can also misrank two forms, as r²SCAN puts rutile above anatase, and hcp Co above bcc.", "In our tests on five chlorides and bromides, the gap in r²SCAN with a U was up to 1.5 eV too narrow. We have tested no fluoride, whose gap may be several eV too narrow.", "r²SCAN+U+rVV10 can choose the wrong magnetic order, or give one to a crystal that really has none."], "caution": "The crystal's structure or ground state is in some doubt; see the notes after the results.", "structure": {"cell": {"a": 7.936, "c": 3.78}, "sites": [["Cr", "4f", 0.1388, 0.1388, 0], ["F", "4g", 0.1029, 0.8971, 0], ["F", "4g", 0.3695, 0.6305, 0], ["F", "8i", 0.1122, 0.3511, 0]], "relaxed_in": "r²SCAN+U+rVV10 (U = 1 eV on Cr)", "starting_structure": "a calculated one from the Materials Project"}, "values": {"electronic_permittivity": 2.58, "refractive_index": 1.61, "principal_refractive_indices": [1.601, 1.609, 1.609], "birefringence": 0.008, "reflectance_below_the_gap": 0.054, "electronic_polarisability_Å3_per_formula_unit": 4.9, "electronic_permittivity_tensor": [[2.59, 0, 0], [0, 2.59, 0], [0, 0, 2.56]], "born_charges_e": [{"site": "Cr", "mean": 3.94, "tensor": [[3.71, 0.26, 0], [0.26, 3.71, 0], [0, 0, 4.4]]}, {"site": "F1", "mean": -1.08, "tensor": [[-1.35, -0.39, 0], [-0.39, -1.35, 0], [0, 0, -0.54]]}, {"site": "F2", "mean": -1.29, "tensor": [[-0.42, 0.05, 0], [0.05, -0.42, 0], [0, 0, -3.02]]}, {"site": "F3", "mean": -0.79, "tensor": [[-0.42, 0.01, 0], [0.12, -1.52, 0], [0, 0, -0.42]]}]}, "ground_state": {"method": "r²SCAN+U+rVV10", "program": "dft", "energy_above_hull_meV_per_atom": 10, "magnetic_order": "antiferromagnetic"}, "notes_on_the_results": {"notes": ["The remaining notes are on the crystal's structure and ground state.", "The crystal lies 10 meV per atom above another structure of this formula, a measured one (COD 1535142) in space group C2/c."]}, "run_times": {"this_property": ["HSE06 single point (40 atoms, 3×3×3 k-mesh, spin-polarised): 7.4 min on 16 vCPUs (AMD EPYC).", "HSE06 DFPT permittivity and Born charges with their ground state (40 atoms, 3×3×3 k-mesh, spin-polarised): 57 min on 32 vCPUs (AMD EPYC).", "Together these used 32 vCPU-hours."]}}